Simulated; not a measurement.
{"formula": "Mg5Ag4In", "space_group": "P4/mmm", "property": "orbital make-up of the electronic states", "method": {"name": "r²SCAN, with Löwdin's projections of the states", "program": "our DFT code", "known_error": "In our tests on 61 crystals, our DFT code and VASP agreed within 0.05 eV on a centre and 1 point on a share nine times in ten, but another choice of orbitals often changes a share by 10 to 60% of itself, and typically moves a centre by 0.1 eV, or by 0.3 for an early metal's d and 0.7 for a metal's p."}, "notes": ["Our DFT code projects the states on free atoms' orbitals, made orthogonal by Löwdin's method, and our own script averages over energy, so counts and shares are approximate.", "A shell's centre is the mean energy of the middle 80% of its filled states, over all its element's atoms, and its marks are the means around their 10% and 90% points. Its count includes its share of the bonds, so a formally empty shell has one too.", "Energies are from the Fermi level, and states are counted down to −12 eV, or −17 for In 5s and In 5p. A shell may have gaps between its marks, so its centre is a mean and needn't be a level. Weight in a distant band can pull a mark far out, and the centre too.", "Densities of states are of both spins, and are converged to about 5%, except beside narrow peaks and in dips. Those at the Fermi level are averaged over about 0.1 eV, so beside a steep edge they take in its tail.", "These states are calculated without spin–orbit coupling, which would split In 5p."], "caution": "Some of these results are doubtful; see the notes after them.", "structure": {"cell": {"a": 3.323, "c": 17.154}, "sites": [["Mg", "1a", 0, 0, 0], ["Mg", "2g", 0, 0, 0.1902], ["Mg", "2g", 0, 0, 0.3802], ["Ag", "2h", 0.5, 0.5, 0.095], ["Ag", "2h", 0.5, 0.5, 0.2851], ["In", "1d", 0.5, 0.5, 0.5]], "relaxed_in": "r²SCAN", "starting_structure": "a calculated one from the Alexandria database"}, "values": {"filled_shells": {"Ag 4d": {"electrons_per_atom": 9.9, "centre_eV": -5.45, "lower_mark_eV": -6.1, "upper_mark_eV": -4.7}, "In 5s": {"electrons_per_atom": 1.5, "centre_eV": -5.44, "lower_mark_eV": -8.4, "upper_mark_eV": -1.5}, "In 5p": {"electrons_per_atom": 2.9, "centre_eV": -2.95, "lower_mark_eV": -6.7, "upper_mark_eV": -0.6}}, "states_at_the_fermi_level_per_eV_per_atom": 0.29, "mean_states_per_eV_per_atom_in_ranges_from_the_fermi_level": {"−1.5 to 0 eV": 0.3, "−0.3 to 0 eV": 0.29, "0 to 0.3 eV": 0.29, "0 to 1.5 eV": 0.28}, "shares_at_the_fermi_level_percent": {"In 5p": 13, "In 5s": 4, "Ag 4d": 3, "the rest": 79}, "states_at_the_fermi_level_per_eV_per_atom_of_its_element": {"Ag 4d": 0.025, "In 5s": 0.13, "In 5p": 0.38}}, "ground_state": {"method": "r²SCAN", "program": "our DFT code", "energy_above_hull_meV_per_atom": 3, "magnetic_order": "none"}, "notes_on_the_results": {"notes": ["Within 1.5 eV of the Fermi level the density of states, per eV and atom and averaged over about 0.1 eV, is highest (0.32) at −1.10 eV. Within 1.5 eV of the Fermi level it is lowest (0.26) at +0.35 eV.", "The rest of the states lies in shells that aren't named, such as most elements' outer s, or in no orbital, as between the atoms. At the Fermi level it is so large that the named shells are a poor description. Most metals' empty p shells aren't projected on, so their neighbours' counts and shares take in part of that weight."]}, "run_times": {"this_property": ["Our DFT code, r²SCAN single point with density of states (10 atoms, 363 k-points, 1,600-point k-mesh for the density of states): 17 s on 16 vCPUs (AMD EPYC)."]}}